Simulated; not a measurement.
{"series": "abstraction by a radical, as the crystal changes (reaction: CH₃(g) + H* → CH₄(g); face: (000-1); cover of the other sites: H)", "what_changes": "the crystal", "about": "These values are gathered from the members' own records, and the series may have further members that aren't given here. A pair of members is compared in the methods that have both. The methods disagree on it if two put it in opposite orders, each by more than any stated margin, and it's otherwise too close to tell if one is within that margin. Signs are counted likewise. A percentage is null where the mean size is within the margin. Agreement between methods doesn't show that they're right.", "quantities": [{"quantity": "the barrier from the lowest earlier minimum on the surface to the saddle, in eV", "methods_and_checks": [{"for": ["4H-SiC, at a surface C atom"], "about": "Plane-wave PAW DFT on slabs in the DFT code, with no zero-point terms. A learned potential proposed the structures, r²SCAN+rVV10 converged them, and any other method is a single point on those. This sort of step missed our check against measurements. Against 3 measured activation energies for an H atom to take hydrogen from silicon or diamond, with zero-point terms added and the lowest of our mechanisms for each, r²SCAN+rVV10 was off by 0.15 eV on average (131% of their mean size), and too low in each. Most of that error is diamond's, as silicon has almost no barrier. RPBE has no dispersion term, so can put a state that dispersion binds, as it does a large adsorbed molecule, far too high. The methods' agreement is therefore also counted without it. A value “on a cluster” is a hybrid's on the slab, corrected to the named method on a cluster that is cut from it, and so isn't independent of that hybrid's."}, {"for": ["GaN, at a surface N atom, with one top atom in four uncovered", "InN, at a surface N atom, with one top atom in four uncovered"], "about": "Plane-wave PAW DFT on slabs in the DFT code, with no zero-point terms. A learned potential proposed the structures, r²SCAN+rVV10 converged them, and any other method is a single point on those. This sort of step missed our check against measurements. Against 3 measured activation energies for an H atom to take hydrogen from silicon or diamond, with zero-point terms added and the lowest of our mechanisms for each, r²SCAN+rVV10 was off by 0.15 eV on average (131% of their mean size), and too low in each. Most of that error is diamond's, as silicon has almost no barrier. RPBE has no dispersion term, so can put a state that dispersion binds, as it does a large adsorbed molecule, far too high. The methods' agreement is therefore also counted without it."}], "members": [{"member": "4H-SiC, at a surface C atom", "r²SCAN+rVV10": 0.3, "CCSD(T) on a cluster": 0.46, "HSE06-D3(BJ)": 0.31, "rev-vdW-DF2": 0.17, "RPBE": 0.34, "ωB97M-V": 0.47}, {"member": "GaN, at a surface N atom, with one top atom in four uncovered", "r²SCAN+rVV10": 0.48, "HSE06-D3(BJ)": 0.54, "rev-vdW-DF2": 0.33, "RPBE": 0.45}, {"member": "InN, at a surface N atom, with one top atom in four uncovered", "r²SCAN+rVV10": 0.45, "HSE06-D3(BJ)": 0.5, "rev-vdW-DF2": 0.29, "RPBE": 0.39}], "agreement": {"margin": 0.03, "all methods but CCSD(T) on a cluster and RPBE": {"on_each_member's_sign": {"agree": 3, "disagree": 0}, "on_each_pair's_order": {"agree": 2, "disagree": 0, "too_close_to_tell": 1}}, "all methods": {"on_each_member's_sign": {"agree": 3, "disagree": 0}, "on_each_pair's_order": {"agree": 2, "disagree": 0, "too_close_to_tell": 1}}, "HSE06-D3(BJ) against r²SCAN+rVV10": {"on_each_member's_sign": {"agree": 3, "disagree": 0}, "on_each_pair's_order": {"agree": 2, "disagree": 0, "too_close_to_tell": 1}, "mean_difference": 0.04, "mean_absolute_difference_as_percent_of_the_mean_size": 9.8, "mean_absolute_difference_in_changes_between_members_as_percent_of_their_mean_size": 27.8}, "rev-vdW-DF2 against r²SCAN+rVV10": {"on_each_member's_sign": {"agree": 3, "disagree": 0}, "on_each_pair's_order": {"agree": 2, "disagree": 0, "too_close_to_tell": 1}, "mean_difference": -0.147, "mean_absolute_difference_as_percent_of_the_mean_size": 35.8, "mean_absolute_difference_in_changes_between_members_as_percent_of_their_mean_size": 16.7}, "RPBE against r²SCAN+rVV10": {"on_each_member's_sign": {"agree": 3, "disagree": 0}, "on_each_pair's_order": {"agree": 2, "disagree": 0, "too_close_to_tell": 1}, "mean_difference": -0.0167, "mean_absolute_difference_as_percent_of_the_mean_size": 10.6, "mean_absolute_difference_in_changes_between_members_as_percent_of_their_mean_size": 55.6}}}, {"quantity": "the largest rise on the whole way from the reactants to the products, any desorption included, in eV", "methods_and_checks": [{"for": ["4H-SiC, at a surface C atom"], "about": "Plane-wave PAW DFT on slabs in the DFT code, with no zero-point terms. A learned potential proposed the structures, r²SCAN+rVV10 converged them, and any other method is a single point on those. This sort of step missed our check against measurements. Against 3 measured activation energies for an H atom to take hydrogen from silicon or diamond, with zero-point terms added and the lowest of our mechanisms for each, r²SCAN+rVV10 was off by 0.15 eV on average (131% of their mean size), and too low in each. Most of that error is diamond's, as silicon has almost no barrier. RPBE has no dispersion term, so can put a state that dispersion binds, as it does a large adsorbed molecule, far too high. The methods' agreement is therefore also counted without it. A value “on a cluster” is a hybrid's on the slab, corrected to the named method on a cluster that is cut from it, and so isn't independent of that hybrid's."}, {"for": ["GaN, at a surface N atom, with one top atom in four uncovered", "InN, at a surface N atom, with one top atom in four uncovered"], "about": "Plane-wave PAW DFT on slabs in the DFT code, with no zero-point terms. A learned potential proposed the structures, r²SCAN+rVV10 converged them, and any other method is a single point on those. This sort of step missed our check against measurements. Against 3 measured activation energies for an H atom to take hydrogen from silicon or diamond, with zero-point terms added and the lowest of our mechanisms for each, r²SCAN+rVV10 was off by 0.15 eV on average (131% of their mean size), and too low in each. Most of that error is diamond's, as silicon has almost no barrier. RPBE has no dispersion term, so can put a state that dispersion binds, as it does a large adsorbed molecule, far too high. The methods' agreement is therefore also counted without it."}], "members": [{"member": "4H-SiC, at a surface C atom", "r²SCAN+rVV10": 0.3, "CCSD(T) on a cluster": 0.46, "HSE06-D3(BJ)": 0.31, "rev-vdW-DF2": 0.17, "RPBE": 0.38, "ωB97M-V": 0.47}, {"member": "GaN, at a surface N atom, with one top atom in four uncovered", "r²SCAN+rVV10": 0.48, "HSE06-D3(BJ)": 0.54, "rev-vdW-DF2": 0.33, "RPBE": 0.45}, {"member": "InN, at a surface N atom, with one top atom in four uncovered", "r²SCAN+rVV10": 0.45, "HSE06-D3(BJ)": 0.5, "rev-vdW-DF2": 0.29, "RPBE": 0.39}], "agreement": {"margin": 0.03, "all methods but CCSD(T) on a cluster and RPBE": {"on_each_member's_sign": {"agree": 3, "disagree": 0}, "on_each_pair's_order": {"agree": 2, "disagree": 0, "too_close_to_tell": 1}}, "all methods": {"on_each_member's_sign": {"agree": 3, "disagree": 0}, "on_each_pair's_order": {"agree": 1, "disagree": 0, "too_close_to_tell": 2}}, "HSE06-D3(BJ) against r²SCAN+rVV10": {"on_each_member's_sign": {"agree": 3, "disagree": 0}, "on_each_pair's_order": {"agree": 2, "disagree": 0, "too_close_to_tell": 1}, "mean_difference": 0.04, "mean_absolute_difference_as_percent_of_the_mean_size": 9.8, "mean_absolute_difference_in_changes_between_members_as_percent_of_their_mean_size": 27.8}, "rev-vdW-DF2 against r²SCAN+rVV10": {"on_each_member's_sign": {"agree": 3, "disagree": 0}, "on_each_pair's_order": {"agree": 2, "disagree": 0, "too_close_to_tell": 1}, "mean_difference": -0.147, "mean_absolute_difference_as_percent_of_the_mean_size": 35.8, "mean_absolute_difference_in_changes_between_members_as_percent_of_their_mean_size": 16.7}, "RPBE against r²SCAN+rVV10": {"on_each_member's_sign": {"agree": 3, "disagree": 0}, "on_each_pair's_order": {"agree": 1, "disagree": 0, "too_close_to_tell": 2}, "mean_difference": -0.00333, "mean_absolute_difference_as_percent_of_the_mean_size": 13.8, "mean_absolute_difference_in_changes_between_members_as_percent_of_their_mean_size": 77.8}}}, {"quantity": "the saddle's energy from the gas, in eV", "methods_and_checks": [{"for": ["4H-SiC, at a surface C atom"], "about": "Plane-wave PAW DFT on slabs in the DFT code, with no zero-point terms. A learned potential proposed the structures, r²SCAN+rVV10 converged them, and any other method is a single point on those. This sort of step missed our check against measurements. Against 3 measured activation energies for an H atom to take hydrogen from silicon or diamond, with zero-point terms added and the lowest of our mechanisms for each, r²SCAN+rVV10 was off by 0.15 eV on average (131% of their mean size), and too low in each. Most of that error is diamond's, as silicon has almost no barrier. RPBE has no dispersion term, so can put a state that dispersion binds, as it does a large adsorbed molecule, far too high. The methods' agreement is therefore also counted without it. A value “on a cluster” is a hybrid's on the slab, corrected to the named method on a cluster that is cut from it, and so isn't independent of that hybrid's."}, {"for": ["GaN, at a surface N atom, with one top atom in four uncovered", "InN, at a surface N atom, with one top atom in four uncovered"], "about": "Plane-wave PAW DFT on slabs in the DFT code, with no zero-point terms. A learned potential proposed the structures, r²SCAN+rVV10 converged them, and any other method is a single point on those. This sort of step missed our check against measurements. Against 3 measured activation energies for an H atom to take hydrogen from silicon or diamond, with zero-point terms added and the lowest of our mechanisms for each, r²SCAN+rVV10 was off by 0.15 eV on average (131% of their mean size), and too low in each. Most of that error is diamond's, as silicon has almost no barrier. RPBE has no dispersion term, so can put a state that dispersion binds, as it does a large adsorbed molecule, far too high. The methods' agreement is therefore also counted without it."}], "members": [{"member": "4H-SiC, at a surface C atom", "r²SCAN+rVV10": 0.2, "CCSD(T) on a cluster": 0.35, "HSE06-D3(BJ)": 0.17, "rev-vdW-DF2": 0.05, "RPBE": 0.38, "ωB97M-V": 0.35}, {"member": "GaN, at a surface N atom, with one top atom in four uncovered", "r²SCAN+rVV10": 0.26, "HSE06-D3(BJ)": 0.29, "rev-vdW-DF2": 0.11, "RPBE": 0.45}, {"member": "InN, at a surface N atom, with one top atom in four uncovered", "r²SCAN+rVV10": 0.23, "HSE06-D3(BJ)": 0.24, "rev-vdW-DF2": 0.08, "RPBE": 0.39}], "agreement": {"margin": 0.03, "all methods but CCSD(T) on a cluster and RPBE": {"on_each_member's_sign": {"agree": 3, "disagree": 0}, "on_each_pair's_order": {"agree": 1, "disagree": 0, "too_close_to_tell": 2}}, "all methods": {"on_each_member's_sign": {"agree": 3, "disagree": 0}, "on_each_pair's_order": {"agree": 1, "disagree": 0, "too_close_to_tell": 2}}, "HSE06-D3(BJ) against r²SCAN+rVV10": {"on_each_member's_sign": {"agree": 3, "disagree": 0}, "on_each_pair's_order": {"agree": 1, "disagree": 0, "too_close_to_tell": 2}, "mean_difference": 0.00333, "mean_absolute_difference_as_percent_of_the_mean_size": 10.1, "mean_absolute_difference_in_changes_between_members_as_percent_of_their_mean_size": 100.0}, "rev-vdW-DF2 against r²SCAN+rVV10": {"on_each_member's_sign": {"agree": 3, "disagree": 0}, "on_each_pair's_order": {"agree": 1, "disagree": 0, "too_close_to_tell": 2}, "mean_difference": -0.15, "mean_absolute_difference_as_percent_of_the_mean_size": 65.2, "mean_absolute_difference_in_changes_between_members_as_percent_of_their_mean_size": 0.0}, "RPBE against r²SCAN+rVV10": {"on_each_member's_sign": {"agree": 3, "disagree": 0}, "on_each_pair's_order": {"agree": 1, "disagree": 0, "too_close_to_tell": 2}, "mean_difference": 0.177, "mean_absolute_difference_as_percent_of_the_mean_size": 76.8, "mean_absolute_difference_in_changes_between_members_as_percent_of_their_mean_size": 50.0}}}, {"quantity": "the adsorption energy, in eV", "methods_and_checks": [{"for": ["4H-SiC, at a surface C atom"], "about": "Plane-wave PAW DFT on slabs in the DFT code, with no zero-point terms. A learned potential proposed the structures, r²SCAN+rVV10 converged them, and any other method is a single point on those. This sort of step missed our check against measurements. Against 3 measured activation energies for an H atom to take hydrogen from silicon or diamond, with zero-point terms added and the lowest of our mechanisms for each, r²SCAN+rVV10 was off by 0.15 eV on average (131% of their mean size), and too low in each. Most of that error is diamond's, as silicon has almost no barrier. RPBE has no dispersion term, so can put a state that dispersion binds, as it does a large adsorbed molecule, far too high. The methods' agreement is therefore also counted without it. A value “on a cluster” is a hybrid's on the slab, corrected to the named method on a cluster that is cut from it, and so isn't independent of that hybrid's."}, {"for": ["GaN, at a surface N atom, with one top atom in four uncovered", "InN, at a surface N atom, with one top atom in four uncovered"], "about": "Plane-wave PAW DFT on slabs in the DFT code, with no zero-point terms. A learned potential proposed the structures, r²SCAN+rVV10 converged them, and any other method is a single point on those. This sort of step missed our check against measurements. Against 3 measured activation energies for an H atom to take hydrogen from silicon or diamond, with zero-point terms added and the lowest of our mechanisms for each, r²SCAN+rVV10 was off by 0.15 eV on average (131% of their mean size), and too low in each. Most of that error is diamond's, as silicon has almost no barrier. RPBE has no dispersion term, so can put a state that dispersion binds, as it does a large adsorbed molecule, far too high. The methods' agreement is therefore also counted without it."}], "members": [{"member": "4H-SiC, at a surface C atom", "r²SCAN+rVV10": -0.1, "CCSD(T) on a cluster": -0.11, "HSE06-D3(BJ)": -0.14, "rev-vdW-DF2": -0.12, "RPBE": 0.04, "ωB97M-V": -0.12}, {"member": "GaN, at a surface N atom, with one top atom in four uncovered", "r²SCAN+rVV10": -0.21, "HSE06-D3(BJ)": -0.26, "rev-vdW-DF2": -0.21, "RPBE": 0.0}, {"member": "InN, at a surface N atom, with one top atom in four uncovered", "r²SCAN+rVV10": -0.22, "HSE06-D3(BJ)": -0.26, "rev-vdW-DF2": -0.21, "RPBE": 0.0}], "agreement": {"margin": 0.03, "all methods but CCSD(T) on a cluster and RPBE": {"on_each_member's_sign": {"agree": 3, "disagree": 0}, "on_each_pair's_order": {"agree": 2, "disagree": 0, "too_close_to_tell": 1}}, "all methods": {"on_each_member's_sign": {"agree": 0, "disagree": 1, "too_close_to_tell": 2}, "on_each_pair's_order": {"agree": 2, "disagree": 0, "too_close_to_tell": 1}}, "HSE06-D3(BJ) against r²SCAN+rVV10": {"on_each_member's_sign": {"agree": 3, "disagree": 0}, "on_each_pair's_order": {"agree": 2, "disagree": 0, "too_close_to_tell": 1}, "mean_difference": -0.0433, "mean_absolute_difference_as_percent_of_the_mean_size": 24.5, "mean_absolute_difference_in_changes_between_members_as_percent_of_their_mean_size": 8.3}, "rev-vdW-DF2 against r²SCAN+rVV10": {"on_each_member's_sign": {"agree": 3, "disagree": 0}, "on_each_pair's_order": {"agree": 2, "disagree": 0, "too_close_to_tell": 1}, "mean_difference": -0.00333, "mean_absolute_difference_as_percent_of_the_mean_size": 5.7, "mean_absolute_difference_in_changes_between_members_as_percent_of_their_mean_size": 25.0}, "RPBE against r²SCAN+rVV10": {"on_each_member's_sign": {"agree": 0, "disagree": 1, "too_close_to_tell": 2}, "on_each_pair's_order": {"agree": 2, "disagree": 0, "too_close_to_tell": 1}, "mean_difference": 0.19, "mean_absolute_difference_as_percent_of_the_mean_size": 107.5, "mean_absolute_difference_in_changes_between_members_as_percent_of_their_mean_size": 66.7}}}, {"quantity": "the reaction energy, in eV", "methods_and_checks": [{"for": ["4H-SiC, at a surface C atom"], "about": "Plane-wave PAW DFT on slabs in the DFT code, with no zero-point terms. A learned potential proposed the structures, r²SCAN+rVV10 converged them, and any other method is a single point on those. This sort of step missed our check against measurements. Against 3 measured activation energies for an H atom to take hydrogen from silicon or diamond, with zero-point terms added and the lowest of our mechanisms for each, r²SCAN+rVV10 was off by 0.15 eV on average (131% of their mean size), and too low in each. Most of that error is diamond's, as silicon has almost no barrier. RPBE has no dispersion term, so can put a state that dispersion binds, as it does a large adsorbed molecule, far too high. The methods' agreement is therefore also counted without it. A value “on a cluster” is a hybrid's on the slab, corrected to the named method on a cluster that is cut from it, and so isn't independent of that hybrid's."}, {"for": ["GaN, at a surface N atom, with one top atom in four uncovered", "InN, at a surface N atom, with one top atom in four uncovered"], "about": "Plane-wave PAW DFT on slabs in the DFT code, with no zero-point terms. A learned potential proposed the structures, r²SCAN+rVV10 converged them, and any other method is a single point on those. This sort of step missed our check against measurements. Against 3 measured activation energies for an H atom to take hydrogen from silicon or diamond, with zero-point terms added and the lowest of our mechanisms for each, r²SCAN+rVV10 was off by 0.15 eV on average (131% of their mean size), and too low in each. Most of that error is diamond's, as silicon has almost no barrier. RPBE has no dispersion term, so can put a state that dispersion binds, as it does a large adsorbed molecule, far too high. The methods' agreement is therefore also counted without it."}], "members": [{"member": "4H-SiC, at a surface C atom", "r²SCAN+rVV10": -0.28, "CCSD(T) on a cluster": -0.19, "HSE06-D3(BJ)": -0.29, "rev-vdW-DF2": -0.37, "RPBE": -0.41, "ωB97M-V": -0.21}, {"member": "GaN, at a surface N atom, with one top atom in four uncovered", "r²SCAN+rVV10": 0.04, "HSE06-D3(BJ)": 0.1, "rev-vdW-DF2": -0.08, "RPBE": -0.11}, {"member": "InN, at a surface N atom, with one top atom in four uncovered", "r²SCAN+rVV10": 0.02, "HSE06-D3(BJ)": 0.04, "rev-vdW-DF2": -0.11, "RPBE": -0.13}], "agreement": {"margin": 0.03, "all methods but CCSD(T) on a cluster and RPBE": {"on_each_member's_sign": {"agree": 1, "disagree": 2}, "on_each_pair's_order": {"agree": 2, "disagree": 0, "too_close_to_tell": 1}}, "all methods": {"on_each_member's_sign": {"agree": 1, "disagree": 2}, "on_each_pair's_order": {"agree": 2, "disagree": 0, "too_close_to_tell": 1}}, "HSE06-D3(BJ) against r²SCAN+rVV10": {"on_each_member's_sign": {"agree": 2, "disagree": 0, "too_close_to_tell": 1}, "on_each_pair's_order": {"agree": 2, "disagree": 0, "too_close_to_tell": 1}, "mean_difference": 0.0233, "mean_absolute_difference_as_percent_of_the_mean_size": 26.5, "mean_absolute_difference_in_changes_between_members_as_percent_of_their_mean_size": 21.9}, "rev-vdW-DF2 against r²SCAN+rVV10": {"on_each_member's_sign": {"agree": 1, "disagree": 1, "too_close_to_tell": 1}, "on_each_pair's_order": {"agree": 2, "disagree": 0, "too_close_to_tell": 1}, "mean_difference": -0.113, "mean_absolute_difference_as_percent_of_the_mean_size": 100.0, "mean_absolute_difference_in_changes_between_members_as_percent_of_their_mean_size": 12.5}, "RPBE against r²SCAN+rVV10": {"on_each_member's_sign": {"agree": 1, "disagree": 1, "too_close_to_tell": 1}, "on_each_pair's_order": {"agree": 2, "disagree": 0, "too_close_to_tell": 1}, "mean_difference": -0.143, "mean_absolute_difference_as_percent_of_the_mean_size": 126.5, "mean_absolute_difference_in_changes_between_members_as_percent_of_their_mean_size": 6.3}}}]}